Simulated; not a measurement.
{"formula": "LiBr", "space_group": "Fm-3m", "property": "the elastic constants, and the bulk, shear and Young's moduli, in a hybrid", "method": {"name": "small strains in a hybrid, starting from the crystal as relaxed in HSEsol", "program": "dft", "run_in": "HSEsol", "as_run": ["The DFT code strained the relaxed crystal in HSEsol. Its stresses are corrected for a coarse k-mesh by runs of r²SCAN."], "in_general": "The crystal is strained slightly along each independent direction, in the hybrid that relaxed it and its own magnetic order. Each cell's atoms are relaxed on a coarse k-mesh, and r²SCAN's change of stress on a fine one corrects for that, except in a magnetic or correlated insulator, or where a strain nearly closes r²SCAN's gap. The moduli are Hill's means at 0 K. The DFT code relaxes the crystal and each strained cell's atoms, and gives the stresses. Our own scripts combine them and fit the constants."}, "notes": ["The DFT code strained the relaxed crystal in HSEsol. Its stresses are corrected for a coarse k-mesh by runs of r²SCAN."], "values": {"bulk_modulus_in_GPa": 29, "shear_modulus_in_GPa": 19, "Young's_modulus_in_GPa": 47}, "structure": {"cell": {"a": 5.412}, "sites": [["Li", "4a", 0, 0, 0], ["Br", "4b", 0.5, 0.5, 0.5]], "relaxed_in": "HSEsol", "starting_structure": "a measured one from the Crystallography Open Database"}, "notes_on_the_results": {"notes": ["Elastic constants in GPa (atoms relaxed under strains of about 1%): C₁₁ = 51.8, C₁₂ = 17.7, C₄₄ = 21.0.", "A polycrystal, by Hill's mean: bulk modulus 29.1 GPa, shear modulus 19.3 GPa, Young's modulus 47.5 GPa, Poisson's ratio 0.23.", "Held at the hybrid's lattice and not its own, and with its atoms relaxed, r²SCAN gives a bulk modulus of 32.8 GPa and a shear modulus of 21.2 GPa."]}, "run_times": {"this_calculation": ["r²SCAN relaxation in a fixed cell for the elastic constants, 3 runs (2 atoms, 432 k-points, 1 step): 2 to 4 s each on 4 vCPUs (AMD EPYC), summing to 10 s.", "HSEsol relaxation in a fixed cell for the elastic constants, 2 runs (2 atoms, 4×4×4 k-mesh, 1 step): 2 to 3 s each on 16 vCPUs (AMD EPYC).", "r²SCAN single point for the elastic constants, 4 runs (2 atoms): from 1 s (4×4×4 k-mesh) to 3 s (432 k-points) on 4 vCPUs (AMD EPYC), summing to 8 s.", "Together these used 2.5 vCPU-minutes."]}}